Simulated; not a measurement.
{"formula": "BaWTeO5F2", "space_group": "P2_1/c", "property": "point defect", "of": {"defect": "Ce on Te's site"}, "method": {"name": "r²SCAN supercell at one k-point, searched from several starting structures in PBEsol, corrected for its size, and set against HSE06's band edges", "program": "VASP 6.6.1, with our DFT code for the band edges and the permittivity, and pydefect 0.10.1 for the correction", "known_error": "Levels of a 4f shell weren't checked against measurement, but in r²SCAN Eu's lay 1.1 and 2.9 eV nearer the valence band, in two crystals, than an empirical model of spectra puts them; formation energies were 0.5 eV off for Schottky and Frenkel pairs, nearly all in halides, and a like calculation of neutral oxygen vacancies was 0.8 eV off."}, "notes": ["Charges from +2 to −4 were calculated, in a supercell of 80 atoms whose images lie 11.0 Å apart. There, at one mean-value k-point, away from Γ, VASP relaxed 24 defect structures with PBEsol, and then, with r²SCAN, the best at each charge that the defect held. A relaxation stops, often at its first step in the second functional, once it is predicted to gain under 4 meV more in the first or 8 meV in the second, and that gain is counted. One that runs out of steps may have up to 50 meV left. The size correction (after Kumagai and Oba) uses a static permittivity of 8 to 27 by axis.", "The band edges are HSE06's, by our DFT code, 4.5 eV apart. Aligned by the mean electrostatic potential, HSE06's valence-band top lies 0.53 eV below r²SCAN's, and its conduction-band bottom 0.42 eV above r²SCAN's, whose gap is 3.58 eV with the supercell's settings. These values leave out spin–orbit coupling, which narrows the ground state's gap by 0.05 eV. Unless it is said below, a deep level stays put while those edges move, so its depth changes by that edge's shift.", "Each charge's spin was chosen at a k-point that splits degenerate levels, and in PBEsol unless another came close there, so a higher one may be the true one. An electron that might trap itself beside it wasn't sought. This Ce has no valence electron left to give once the defect's charge is 0, so at +2 the further holes are on the host's atoms. Only the nearest neighbours are listed, so longer bonds may be left out.", "The remaining notes are on the crystal's structure and ground state.", "In a wide-gap oxide of Ti, V, Nb, Ta, Mo or W, the gap in r²SCAN is typically 0 to 15% below the measured edge of absorption, by our tests."], "caution": "Some of these results are doubtful; see the notes after them.", "structure": {"cell": {"a": 5.488, "b": 9.968, "c": 12.33, "beta": 115.14}, "sites": [["Ba", "4e", 0.0793, 0.044, 0.3378], ["W", "4e", 0.3875, 0.2349, 0.641], ["Te", "4e", 0.4287, 0.6114, 0.5714], ["O", "4e", 0.2657, 0.736, 0.7684], ["O", "4e", 0.2885, 0.0984, 0.15], ["O", "4e", 0.2925, 0.1617, 0.7588], ["O", "4e", 0.2897, 0.5147, 0.408], ["O", "4e", 0.4083, 0.2495, 0.9852], ["F", "4e", 0.0002, 0.6715, 0.9718], ["F", "4e", 0.4163, 0.0309, 0.5999]], "relaxed_in": "r²SCAN", "starting_structure": "a measured one from the Crystallography Open Database"}, "values": {"stable_charges": null, "transition_levels": null, "formation_energy_with_fermi_level_at_valence_band_top_eV": null, "formation_energy_with_fermi_level_in_mid_gap_eV": null}, "ground_state": {"method": "r²SCAN", "program": "our DFT code", "energy_above_hull_meV_per_atom": 0, "magnetic_order": "none"}, "notes_on_the_results": {"notes": ["The defect's levels aren't settled, since at a charge of +2 and −2 a run didn't finish or didn't settle.", "The study goes on without counting those runs of the defect, so none of the numbers below is settled. As the Fermi level rises through the gap, the defect's charge goes from +2 to 0, then −1. (+2/0) lies 1.12 eV above the valence-band top and 3.41 eV below the conduction-band bottom. It takes more than one electron at once (negative U), and there the charge +1 lies 0.11 eV higher. (0/−1) lies 2.77 eV above the valence-band top and 1.76 eV below the conduction-band bottom.", "At a charge of 0, it has 6 O at 2.17 to 2.60 Å and 1 F at 2.43 Å, where Te had 5 O at 1.92 to 2.56 Å, and lies 0.3 Å off the site. At a charge of −1, with one unpaired electron and 92% of the atoms' spin on one Ce, it has 6 O at 2.32 to 2.60 Å and 1 F at 2.48 Å, where Te had 5 O at 1.92 to 2.56 Å, and lies 0.5 Å off the site. At a charge of +2, it has 6 O at 2.16 to 2.57 Å and 1 F at 2.35 Å, where Te had 5 O at 1.92 to 2.56 Å, and lies 0.6 Å off the site.", "Formation energy, not settled: 0.96 eV with the Fermi level in mid-gap (−1.29 eV at the valence-band top and −0.81 eV at the conduction-band bottom), under the conditions of growth that favour the defect most, with chemical potentials, counted from the elements at 0 K, of −8.95 eV for Ce and −1.04 eV for Te, in equilibrium with O₂ gas at 1000 K and 1 bar, solid CeO₂ from the Materials Project, solid Ba₄Ce₃F₁₇ (structure by analogy), solid BaWO₄ from the Materials Project and solid BaW₂O₆(TeO₃). Where the energy is below zero, the defect would form until it had moved the Fermi level.", "At a charge of −1 the defect can capture a hole from the valence-band top, which frees 2.77 eV. Its luminescence isn't settled, since its levels aren't, so these numbers are only for information. The atoms then move, by 3.3 amu^½ Å in mass-weighted distance, and give 0.99 eV to phonons, so the emission peaks at 1.78 eV. Of that relaxation, 0.36 eV is the correction for the cell's size, mostly for the ions' polarisation beyond it. The motion and its forces are only those within the cell. By the forces that set off that motion, the phonons' mean energy is 62 meV, and so the Huang–Rhys factor is 16. That makes the band 0.58 eV wide at half its height in the cold, and 0.64 eV at 300 K. The two states' parabolas cross 0.80 eV up, which is the classical barrier to capture without light. Any error in HSE06's gap passes into these energies.", "At a charge of +2 and −2 at least one starting structure didn't settle, or rearranged the whole cell, and is left out. Where Ce has a partly filled d or f shell, its levels are less sure, since r²SCAN misplaces such a shell. At a charge of −2 a state with two unpaired electrons lay lowest in PBEsol, but had some of its charge in a band. So the one that was kept, with no unpaired electrons, may be an excited state, and that charge more stable than it seems. Spin–orbit coupling is left out, though it is strong in the f shell of Ce. Not every starting structure settled in the search for a distortion that traps a hole at a charge of 0, so a lower state at a charge of +1 may have been missed.", "These further numbers aren't settled. A state at a charge of −4 isn't counted, since some of the charge is in a band. If it is counted, then by r²SCAN's own states, at +2, +1, 0, −1, −2 and −4, (−1/−4) lies 0.10 eV below the conduction-band bottom. A carrier in a wide orbital is counted from its band edge there, and moves with it from r²SCAN to HSE06. The energy of so spread an electron depends on the cell. At its one k-point, the perfect crystal's lowest empty level lies 0.04 eV above the conduction-band bottom. At a charge of +1 the search for a trapped hole found one that is bound by 1.17 eV, but its level reached the gap's other edge, where this method can't follow it. The distortion that traps the hole costs 1.09 eV, so that its light would peak at 2.28 eV."]}, "run_times": {"this_property": ["Our DFT code, r²SCAN single point (40 atoms, 16 k-points): 24 s on 4 vCPUs (AMD EPYC).", "Our DFT code, HSE06 single point with band energies (40 atoms, 8 k-points, bands at 1 k-point): 5.1 min on 16 vCPUs (AMD EPYC).", "Our DFT code, r²SCAN single point with band energies (40 atoms, 45 k-points, bands at 4 k-points): 18 s on 16 vCPUs (AMD EPYC).", "Our DFT code, r²SCAN DFPT Γ-point phonons, permittivity and Born charges with their ground state (40 atoms, 16 k-points, further k-points of its own for the field's response): 2.2 min on 16 vCPUs (AMD EPYC).", "pydefect, finite-size charge corrections, 35 runs: 2 to 7 s each on 4 vCPUs (AMD EPYC), summing to 1.8 min.", "Its runs, timed or not, include those on the perfect crystal, and any on an element, but not those behind its hull of competing phases."]}}